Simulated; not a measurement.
{"formula": "CdTe", "space_group": "Pnma", "property": "refractive index and optical absorption", "method": {"name": "r²SCAN+rVV10 by independent particles, moved to HSE06's gap, without excitons, local fields, phonons or spin–orbit coupling", "program": "dft", "known_error": "In our tests on 54 crystals with direct gaps over 1.2 eV, it missed the refractive index measured below the gap by 3% on average, while Abbe numbers were about a quarter too high, and absorption near the edge was often only half the measured."}, "notes": ["If p, d or f levels of Te form a band edge, spin–orbit coupling mixes them, which can brighten a weak or forbidden transition, though not one that parity forbids, and can shrink the spread between polarisations.", "The onsets share the error of HSE06's gap. In our tests on 150 semiconductors to which it gave 1 to 4 eV, HSE06 missed the measured gap by 0.3 eV on average, and was up to about 1 eV too narrow in ionic ones.", "The remaining notes are on the crystal's structure and ground state.", "Without spin–orbit coupling, a narrow gap in r²SCAN+rVV10 of a compound of Sb, Te, Hg or Tl can be too wide as well as too narrow.", "With spin–orbit coupling a gap in r²SCAN+rVV10 is usually too narrow, so it needn't be nearer the real one than the gap without."], "caution": "Some of these results are doubtful; see the notes after them.", "values": {"refractive_index_at_long_wavelengths": 2.82, "electronic_permittivity": 7.98, "refractive_index_at_589_nm": 3.34, "refractive_index_at_589_nm_by_polarisation": {"along a": 3.18, "along b": 3.36, "along c": 3.48}, "birefringence_at_long_wavelengths": 0.031, "birefringence_at_589_nm": 0.295, "abbe_number": null, "onset_of_direct_absorption_at_1_per_μm_eV": 1.76, "onset_above_band_gap_eV": 0.55, "onset_of_direct_absorption_at_10_per_μm_eV": 2.39, "direct_absorption_at_589_nm_per_μm": 5.5, "efficiency_of_an_ideal_solar_cell_0.5_μm_thick_by_direct_absorption_percent": 17.7}, "measured": ["Measured on CdTe (zincblende, F-43m): electronic permittivity 7.1 (300 K).", "Measured on CdTe (F-43m): electronic permittivity 7.05 (300 K).", "Measured on CdTe (F-43m): electronic permittivity 7.1.", "Measured on CdTe (F-43m): refractive index 2.6 (at 10000 nm).", "Measured on CdTe (F-43m): refractive index 2.67 (below the gap).", "Measured on CdTe (F-43m): refractive index 2.69 (single crystal, typical value).", "Measured on CdTe (F-43m): refractive index 2.74 (at 1550 nm).", "Measured on CdTe (F-43m): refractive index 2.7 (at 3000 nm).", "Measured on CdTe (F-43m): refractive index 2.75 (at 1400 nm).", "Measured on CdTe (zincblende, F-43m): refractive index 2.6 (infrared)."], "structure": {"cell": {"a": 7.155, "b": 4.803, "c": 7.679}, "sites": [["Cd", "4c", 0.1194, 0.25, 0.1241], ["Te", "4c", 0.2306, 0.25, 0.4749]], "relaxed_in": "r²SCAN+rVV10", "starting_structure": "a calculated one from the Alexandria database"}, "ground_state": {"method": "r²SCAN+rVV10", "program": "dft", "energy_above_hull_meV_per_atom": 79, "magnetic_order": "none"}, "notes_on_the_results": {"notes": ["Every transition is moved up by 0.36 eV, which makes the least direct gap 1.20 eV, as in HSE06. That is also its band gap.", "The transition across r²SCAN+rVV10's least direct gap, at Γ, is forbidden or nearly so: its Kane energy 2|p|²/m is under 0.01 eV. The first transition at that point whose mean Kane energy is 1 eV or more lies 0.46 eV higher.", "Direct absorption that is under 1 per μm, but can still matter in a thick piece, begins at the least direct gap of 1.20 eV.", "Some polarisation reaches 1 per μm at 1.69 eV, and at 1.89 eV all of them do, a spread of 0.20 eV. By axis, it is first reached at 1.69 eV along a, 1.89 eV along b and 1.78 eV along c.", "Up to 8 eV, the mean ε₂, smoothed by 0.1 eV, has peaks of 14 at 4.3 eV and 10 at 5.9 eV.", "Light of 589 nm lies above the direct gap, so the index there is the real part of a complex one, which we haven't tested and which can change fast with the wavelength. The mean index rises by 0.1866 from 656 to 486 nm, for an Abbe number of 12.5, which doesn't count, since the crystal absorbs at or near those wavelengths.", "Sunlight (AM1.5G) offers 39.9 mA/cm² above the band gap of 1.20 eV, of which a film 500 nm thick on a mirror, with no reflection at its front, absorbs 21.5. With only the radiative loss of a perfect absorber with that gap, a film's efficiency would be 17.7%.", "Spin–orbit coupling, which is left out, narrows the least direct gap by 0.23 eV, and may move the onsets by as much. The absorption at 589 nm could then be much stronger.", "The remaining notes are on the crystal's structure and ground state.", "The crystal lies 79 meV per atom above another structure of this formula, a measured one (COD 9008840) in space group F-43m."]}, "run_times": {"this_property": ["HSE06 single point with band energies (8 atoms, 64 k-points, bands at 1 k-point): 21 s on 16 vCPUs (AMD EPYC).", "r²SCAN+rVV10 single point with independent-particle optics (8 atoms, 128 k-points, 118 bands, k·p interpolation between the k-points): 55 s on 4 vCPUs (AMD EPYC).", "r²SCAN+rVV10 single point with independent-particle optics (8 atoms, 128 k-points, 1 k-point for the optics, 14 empty bands): 24 s on 4 vCPUs (AMD EPYC).", "Together these used 11 vCPU-minutes."]}}